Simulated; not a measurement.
{"formula": "CaRhF6", "space_group": "C2/m", "property": "altermagnetism and spin splitting", "method": {"name": "r²SCAN", "program": "dft", "known_error": "Its classing of a given order agreed with a second analysis for all 137 antiferromagnets in our tests, so it is as sure as the calculated order and structure."}, "notes": ["These values belong to the calculated collinear order, which may well not be the real one, and another order would have others.", "The remaining notes are on the crystal's structure and ground state.", "r²SCAN can choose the wrong magnetic order, or give one to a crystal that really has none."], "caution": "The crystal's structure or ground state is in some doubt; see the notes after the results.", "values": {"is_altermagnet": false, "largest_spin_moment_within_a_sphere_μB": 0.58}, "structure": {"cell": {"a": 9.733, "b": 5.849, "c": 5.594, "beta": 125.82}, "sites": [["Ca", "2a", 0, 0, 0], ["Rh", "2d", 0, 0.5, 0.5], ["F", "4i", 0.27, 0, 0.3917], ["F", "8j", 0.0613, 0.2708, 0.7856]], "relaxed_in": "r²SCAN", "starting_structure": "a calculated one from the Alexandria database"}, "ground_state": {"method": "r²SCAN", "program": "dft", "energy_above_hull_meV_per_atom": 7, "magnetic_order": "antiferromagnetic"}, "notes_on_the_results": {"notes": ["In the calculated order, spins are opposed in all of the Rh–Rh pairs at 5.59 Å and in half at 5.63 Å. The real crystal's pattern can be another.", "It isn't an altermagnet, since a translation takes one spin's atoms to the other's, which makes the two spins' bands the same at every k-point. None of the orders that were searched is one.", "The remaining notes are on the crystal's structure and ground state.", "The crystal's relaxation moved far from the starting structure.", "The crystal lies 7 meV per atom above another structure of this formula, one from the Materials Project in space group R-3.", "Without a U, the gap in r²SCAN of a compound with moments on an open d shell can be several times too narrow.", "The ground state leaves out spin–orbit coupling, which is strong on Rh, and can change or remove the moments, and with them the order and any gap."]}}